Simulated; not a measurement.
{"formula": "Cs4Mg3H10", "space_group": "Cmce", "property": "point defect", "of": {"defect": "Sr on Cs's site", "site": ["Cs", "8f", 0, 0.0464, 0.3609]}, "method": {"name": "r²SCAN supercell at one k-point, searched from several starting structures in PBEsol, corrected for its size, and set against HSE06's band edges", "program": "VASP 6.6.1, with our DFT code for the band edges and the permittivity, and pydefect 0.10.1 for the correction"}, "notes": ["Charges from +1 to −1 were calculated, in a supercell of 102 atoms whose images lie 11.9 Å apart. There, at one mean-value k-point, away from Γ, VASP relaxed twelve defect structures with PBEsol, and then, with r²SCAN, the best at each charge that the defect held. A relaxation stops, often at its first step in the second functional, once it is predicted to gain under 4 meV more in the first or 8 meV in the second, and that gain is counted. One that runs out of steps may have up to 50 meV left. The size correction (after Kumagai and Oba) uses a static permittivity of 7.1 to 9.8 by axis. Of two sites it is on the one that is lowest at a charge of +1, by 0.33 eV in PBEsol. Its other charges were started only there, and on another site its levels may differ.", "The remaining notes are on the crystal's structure and ground state.", "The measured crystal that matches it was made under high pressure, and may be only metastable at normal pressure.", "The gap in r²SCAN is typically 20 to 30% too narrow, by our tests."], "caution": "Some of these results are doubtful; see the notes after them.", "structure": {"cell": {"a": 6.236, "b": 14.729, "c": 13.708}, "sites": [["Cs", "8f", 0, 0.0464, 0.3609], ["Cs", "8f", 0, 0.2459, 0.1056], ["Mg", "4a", 0, 0, 0], ["Mg", "8f", 0, 0.1168, 0.8441], ["H", "8e", 0.25, 0.3918, 0.25], ["H", "8f", 0, 0.0235, 0.1416], ["H", "8f", 0, 0.2553, 0.3535], ["H", "16g", 0.2056, 0.0945, 0.9603]], "relaxed_in": "r²SCAN", "starting_structure": "a measured one, of the deuterated compound, from the Crystallography Open Database"}, "values": {"host_band_gap_eV": 4.27, "stable_charges": [1, 0], "further_charges_may_be_stable": true, "transition_levels": [{"charges": "+1/0", "above_valence_band_eV": null, "below_conduction_band_eV": null}], "formation_energy_with_fermi_level_at_valence_band_top_eV": {"+1": -2.22, "0": null, "-1": 5.94}, "formation_energy_with_fermi_level_in_mid_gap_eV": -0.08, "growth_for_these_energies": {"chemical_potentials_from_elements_at_0_K_eV": {"Sr": -0.81, "Cs": 0.0}, "in_equilibrium_with": ["elemental Cs", "elemental Mg", "solid SrH₂ from the Materials Project"]}, "unpaired_electrons": {"+1": 0, "0": 1}}, "ground_state": {"method": "r²SCAN", "program": "our DFT code", "energy_above_hull_meV_per_atom": 0, "magnetic_order": "none"}, "notes_on_the_results": {"notes": ["Aligned by the mean electrostatic potential, HSE06's valence-band top lies 0.42 eV below r²SCAN's, and its conduction-band bottom 0.11 eV above r²SCAN's, whose gap is 3.75 eV with the supercell's settings. Unless it is said below, a deep level stays put while those edges move, so its depth changes by that edge's shift.", "It isn't known whether the defect can turn negative.", "At a charge of +1, it has 9 H at 2.51 to 3.02 Å, where Cs had 10 H at 3.02 to 3.15 Å (of which 1 H is now 3.38 Å away), and lies 0.5 Å off the site. At a charge of 0 the defect has the localised electron. 37% of its orbital is on one Sr, with 8% on one Cs, 4.7 Å away. The Sr's 7 bonds to H, of 2.51 to 2.79 Å, change by between −0.01 and +0.13 Å.", "At a charge of −1 it or the atoms near it can rearrange, but the best such structure that was found misses being stable by 0.45 eV where it comes nearest: it has 9 H at 2.62 to 3.32 Å, where Cs had 10 H at 3.02 to 3.15 Å (of which 1 H is now 3.86 Å away), and lies 0.5 Å off the site.", "By these energies the crystal can't form from H₂ at 1000 K and 1 bar (−0.71 eV for H), so the growth that needs the least of that gas is taken, whether or not it is the best.", "The following capture's numbers are only for information, and aren't settled, since the energy of one of its two charges isn't. At a charge of 0 the defect can capture a hole from the valence-band top, which frees 3.44 eV. The atoms then move, by 5.3 amu^½ Å in mass-weighted distance, and give 0.69 eV to phonons, so the emission peaks at 2.74 eV. Of that relaxation, 0.30 eV is the correction for the cell's size, mostly for the ions' polarisation beyond it. The motion and its forces are only those within the cell. By the forces that set off that motion, the phonons' mean energy is 82 meV, and so the Huang–Rhys factor is 8.5. That makes the band 0.56 eV wide at half its height in the cold, and 0.58 eV at 300 K. The two states' parabolas cross 2.7 eV up, which is the classical barrier to capture without light. Any error in HSE06's gap passes into these energies.", "At a charge of −1 the extra electrons spread widely from each of the search's usual starting structures that settled in PBEsol, whose conduction band lies too low. So four distorted starting structures were relaxed again at a k-point where that band lies 0.29 eV higher. The lowest structure that kept those electrons localised was relaxed in r²SCAN at the usual k-point, and kept them there too.", "At a charge of 0 the electron is loosely trapped. In our tests such ones came out up to 1.1 eV deeper than in HSE06, so that charge's energy and levels aren't settled.", "These numbers aren't settled, and are only for information. With the Fermi level at the valence-band top, the formation energy came out at 1.22 eV at a charge of 0. A localised carrier's energy is from an orbital of the distorted cell without it, and moves with its band edge from r²SCAN to HSE06. Counted from the valence-band top, the runs put the level (+1/0) at 3.44 eV.", "With the Fermi level less than 2.22 eV above the valence-band top its energy is below zero, so it would form until it had pushed the Fermi level back.", "Only the nearest neighbours are listed, so longer bonds may be left out. HSE06 often makes so wide a gap too narrow, by a few tenths of an eV or, in the widest, by over 2 eV, so levels may lie further from one edge or both than is given, and one just inside the true gap may be missed. The edges' error also passes into the formation energies of charged states, and of those with a shallow or localised carrier."], "on_the_method": {"known_error": "Twenty donors' levels were 0.15 eV from measured ones on average, but the seven deeper than 0.1 eV were 0.4 off and the worst 1.4; formation energies were 0.5 eV off for Schottky and Frenkel pairs, nearly all in halides, and a like calculation of neutral oxygen vacancies was 0.8 eV off."}}, "run_times": {"this_property": ["Our DFT code, r²SCAN single point (34 atoms, 16 k-points): 19 s on 4 vCPUs (Intel Xeon).", "Our DFT code, HSE06 single point with band energies (34 atoms, 12 k-points, bands at 2 k-points): 2.5 min on 16 vCPUs (AMD EPYC).", "Our DFT code, r²SCAN single point with band energies (34 atoms, 40 k-points, bands at 4 k-points): 7 s on 16 vCPUs (AMD EPYC).", "Our DFT code, r²SCAN DFPT Γ-point phonons, permittivity and Born charges with their ground state (34 atoms, 16 k-points, further k-points of its own for the field's response): 74 s on 16 vCPUs (AMD EPYC).", "pydefect, finite-size charge corrections, 18 runs: 2 to 4 s each on 4 vCPUs (AMD EPYC), summing to 49 s.", "Its runs, timed or not, include those on the perfect crystal, and any on an element, but not those behind its hull of competing phases."]}}